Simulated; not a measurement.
{"formula": "Sr2ScRuO6", "space_group": "C2/m", "property": "phonon spectrum", "method": {"name": "harmonic phonons by finite displacements in r²SCAN", "program": "Our DFT code for the forces and phonopy 4.13 for the interpolation, with our own scripts for the force constants and sums", "known_error": "In our tests of r²SCAN, 11 of 136 crystals with a measured structure had an imaginary mode, and in 7 crystals whose lowest mode was at 20i to 73i cm⁻¹, VASP's lay within 9 cm⁻¹ of it."}, "notes": ["The force constants are from frozen waves at 8 distinct wavevectors, on a superlattice that is at least 11 Å across.", "Its magnetic state has less symmetry than its space group, as has any distortion that comes with it, which can split modes, and where it makes two kinds of one named point, the softer is listed.", "The LO–TO splitting is from Born charges and ε∞ found by perturbation theory in our DFT code with PBEsol+U, on the crystal as relaxed in PBEsol+U, with a U of 3.5 eV on Ru, so the longitudinal modes and the highest frequency are less sure than the rest.", "The zone's boundary is listed only where a wave doubles the cell.", "The dispersion's lines are in the reciprocal axes of the conventional cell, and run from Γ up to the wave that doubles the primitive cell. A point with * is interpolated, which is least sure for the lowest branches, and can make a real mode imaginary. At ζ = 0 the longitudinal modes have their shift for that direction. The moments make some equivalent directions unlike. Each line is only one of those, and its indices don't say which.", "A negative frequency is an imaginary one.", "Wavevectors q are in the reciprocal axes of the conventional cell.", "The remaining notes are on the crystal's structure and ground state.", "r²SCAN can choose the wrong magnetic order, or give one to a crystal that really has none."], "caution": "Some of these results are doubtful; see the notes after them.", "values": {"has_imaginary_modes": true, "most_imaginary_frequency_cm-1": -36, "most_imaginary_at": "q = (1, 0, 0)", "highest_frequency_cm-1": 805, "optical_frequencies_at_gamma_cm-1": [53, 57, 127, 129, 133, 137, 140, 159, 181, 258, 268, 282, 286, 294, 310, 373, 378, 384, 389, 401, 409, 561, 561, 571, 577, 580, 800], "frequencies_at_zone_boundary_cm-1": {"q = (1, 0, 0)": [-36, 86, 106, 115, 124, 133, 137, 146, 156, 176, 238, 251, 263, 272, 290, 296, 307, 312, 316, 344, 405, 421, 434, 446, 557, 567, 577, 589, 728, 774], "q = (1/2, 1/2, 1/2)": [70, 94, 102, 106, 112, 120, 141, 142, 171, 177, 256, 256, 260, 269, 275, 286, 300, 326, 326, 332, 409, 412, 433, 449, 559, 564, 576, 589, 731, 771], "q = (0, 0, 1/2)": [81, 90, 99, 103, 111, 118, 152, 154, 177, 180, 203, 223, 234, 291, 300, 307, 312, 335, 354, 370, 371, 373, 446, 452, 557, 563, 586, 595, 769, 784], "q = (1, 0, 1/2)": [82, 91, 100, 110, 113, 113, 136, 161, 176, 179, 212, 223, 231, 293, 303, 306, 310, 328, 359, 365, 370, 381, 447, 450, 557, 561, 585, 596, 769, 785], "q = (1/2, 1/2, 0)": [84, 95, 102, 107, 119, 120, 156, 161, 180, 183, 208, 217, 268, 292, 297, 302, 303, 316, 360, 376, 378, 384, 433, 438, 556, 565, 587, 600, 765, 784]}, "dispersion_cm-1": {"(ζ, 0, 0)": {"ζ = 0": [0, 0, 0, 53, 57, 127, 129, 133, 140, 157, 159, 181, 258, 271, 286, 294, 310, 365, 373, 383, 389, 401, 409, 417, 561, 571, 577, 580, 725, 800], "ζ = 1/2*": [-30, 81, 105, 114, 117, 118, 138, 143, 152, 161, 188, 223, 267, 289, 294, 302, 305, 321, 348, 361, 407, 418, 422, 437, 568, 575, 586, 598, 744, 801], "ζ = 5/6*": [-36, 88, 107, 112, 124, 129, 141, 150, 153, 189, 218, 252, 262, 271, 293, 297, 306, 312, 323, 346, 406, 422, 432, 446, 560, 569, 577, 592, 732, 779], "ζ = 1": [-36, 86, 106, 115, 124, 133, 137, 146, 156, 176, 238, 251, 263, 272, 290, 296, 307, 312, 316, 344, 405, 421, 434, 446, 557, 567, 577, 589, 728, 774]}, "(0, ζ, 0)": {"ζ = 0": [0, 0, 0, 53, 57, 127, 133, 137, 140, 154, 160, 181, 260, 268, 282, 289, 310, 367, 378, 384, 389, 401, 406, 409, 561, 571, 576, 580, 721, 800], "ζ = 1/2*": [78, 92, 102, 118, 121, 128, 140, 157, 173, 183, 185, 217, 273, 279, 289, 291, 299, 320, 340, 375, 381, 388, 436, 438, 549, 558, 568, 594, 744, 774], "ζ = 1": [-36, 86, 106, 115, 124, 133, 137, 146, 156, 176, 238, 251, 263, 272, 290, 296, 307, 312, 316, 344, 405, 421, 434, 446, 557, 567, 577, 589, 728, 774]}, "(0, 0, ζ)": {"ζ = 0": [0, 0, 0, 53, 57, 127, 129, 133, 140, 141, 169, 181, 258, 269, 283, 292, 310, 365, 373, 382, 389, 401, 409, 426, 561, 568, 571, 580, 728, 800], "ζ = 1/4*": [59, 66, 98, 106, 115, 123, 129, 132, 145, 157, 159, 201, 249, 283, 294, 305, 321, 342, 351, 363, 389, 397, 432, 439, 558, 562, 581, 590, 741, 800], "ζ = 1/2": [81, 90, 99, 103, 111, 118, 152, 154, 177, 180, 203, 223, 234, 291, 300, 307, 312, 335, 354, 370, 371, 373, 446, 452, 557, 563, 586, 595, 769, 784]}}, "density_of_states": {"bin_width_cm-1": 50, "percent_of_modes": [0, 8, 15, 12, 5, 12, 10, 9, 7, 1, 0, 13, 0, 0, 2, 5, 0], "percent_imaginary": 0.1}, "mean_frequency_cm-1": null, "zero_point_energy_meV_per_atom": null, "vibrational_entropy_J_per_K_mol_atoms": null, "isochoric_heat_capacity_J_per_K_mol_atoms": null}, "structure": {"cell": {"a": 9.744, "b": 5.624, "c": 5.665, "beta": 125.4}, "sites": [["Sr", "4i", 0.2494, 0, 0.7463], ["Sc", "2a", 0, 0, 0], ["Ru", "2d", 0, 0.5, 0.5], ["O", "4i", 0.2583, 0, 0.2051], ["O", "8j", 0.0279, 0.2572, 0.2866]], "relaxed_in": "r²SCAN", "starting_structure": "a calculated one, made by putting other elements into a structure from the Materials Project or the Crystallography Open Database and relaxing it with the learned potential PET-OMat"}, "ground_state": {"method": "r²SCAN", "program": "our DFT code", "energy_above_hull_meV_per_atom": 0, "magnetic_order": "antiferromagnetic"}, "notes_on_the_results": {"notes": ["There are imaginary modes at 1 of the 8 wavevectors that were calculated. The lowest calculated mode is 36i cm⁻¹ at the zone-boundary point q = (1, 0, 0). It has 62% of its kinetic energy on O and 38% on Sr. O moves furthest. So the crystal would distort at 0 K, unless zero-point motion prevents it. Heat can make such a structure stable, which harmonic phonons can't show.", "The optical frequencies at Γ are without the shift of the longitudinal modes, which takes none above the highest.", "The sums over the modes don't count as values, since they need every mode to be real. With every imaginary mode taken as a real one of the same size, the sums over the zone give a mean frequency of 321 cm⁻¹, a zero-point energy of 59.7 meV per atom, and at 298 K an entropy of 21.9 and a heat capacity of 19.9 J/(K·mol of atoms). The lowest gap in the spectrum runs from 460 to 545 cm⁻¹.", "The forces are those of its calculated antiferromagnetic order at 0 K.", "The remaining notes are on the crystal's structure and ground state.", "In its magnetic order, a distortion shifts atoms by up to 0.05 Å, which is averaged out in the structure that is given.", "Without a U, the gap in r²SCAN of a compound with moments on an open d shell can be several times too narrow.", "The ground state leaves out spin–orbit coupling, which is strong on Ru, and can change or remove the moments, and with them the order and any gap."]}, "run_times": {"this_property": ["Our DFT code, r²SCAN single point, 151 runs (spin-polarised): from 17 s (20 atoms, 240 k-points) to 2.4 min (40 atoms, 120 k-points) on 16 vCPUs, summing to 2.6 h.", "Our DFT code, PBEsol+U single point (20 atoms, 36 k-points, spin-polarised): 16 s on 4 vCPUs (AMD EPYC).", "Our DFT code, PBEsol+U single point, 2 runs (20 atoms, spin-polarised): 20 s (192 k-points) and 23 s (150 k-points) on 16 vCPUs (AMD EPYC).", "Our DFT code, PBEsol+U relaxation (20 atoms, 72 k-points, spin-polarised, 5 steps): 14 s on 16 vCPUs (AMD EPYC).", "Our DFT code, PBEsol+U single point with band energies, 2 runs (20 atoms, 150 k-points, spin-polarised): 22 s (bands at 74 k-points) and 34 s (bands at 276 k-points) on 16 vCPUs (AMD EPYC).", "Our DFT code, PBEsol+U DFPT permittivity and Born charges with their ground state (20 atoms, 96 k-points, further k-points of its own for the field's response, spin-polarised): 85 s on 16 vCPUs (AMD EPYC).", "phonopy, phonon spectrum and thermal properties from given force constants (10 atoms): 5 s on 4 vCPUs (Intel Xeon).", "phonopy, phonon density of states from given force constants (10 atoms): 3 s on 4 vCPUs (Intel Xeon).", "phonopy, phonon dispersion from given force constants (10 atoms): 1 s on 4 vCPUs (Intel Xeon).", "Together these used 43 vCPU-hours."]}}